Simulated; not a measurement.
{"formula": "Ba3Sr3AuIn2", "space_group": "P-62m", "property": "a calculation that gave no result", "of": {"calculation": "small strains"}, "method": {"name": "small strains, for the crystal as relaxed in r²SCAN", "program": "The DFT code for the ground state"}, "notes": ["The remaining notes are on the crystal's structure and ground state.", "r²SCAN can give a metal moments that are too large, or that the real one lacks, and can choose the wrong order."], "caution": "The crystal's structure or ground state is in some doubt; see the notes after the results.", "structure": {"cell": {"a": 9.693, "c": 4.645}, "sites": [["Ba", "3f", 0.4152, 0, 0], ["Sr", "3g", 0.7611, 0, 0.5], ["Au", "1a", 0, 0, 0], ["In", "2d", "1/3", "2/3", 0.5]], "relaxed_in": "r²SCAN", "starting_structure": "a calculated one from the Alexandria database"}, "ground_state": {"method": "r²SCAN", "program": "dft", "energy_above_hull_meV_per_atom": 67, "magnetic_order": "ferromagnetic", "kind_of_order_is_decided_in_this_method": false}, "notes_on_the_results": {"notes": ["A strained cell's electrons did not reach self-consistency.", "The remaining notes are on the crystal's structure and ground state.", "In its magnetic order, a distortion shifts atoms by up to 0.01 Å, which is averaged out in the structure that is given.", "Spin–orbit coupling takes the ground state's density of states at the Fermi level from 0.52 to 0.62 per eV per atom."]}, "run_times": {"this_calculation": ["r²SCAN relaxation in a fixed cell for the elastic constants, 4 runs (18 atoms, 392 k-points, spin-polarised): from 1.9 min (3 steps) to 32 min (6 steps) on 16 vCPUs, summing to 38 min.", "r²SCAN relaxation in a fixed cell for the elastic constants, 6 runs (18 atoms, 392 k-points, spin-polarised): from 19 min (5 steps) to 90 min (8 steps) on 16 vCPUs, summing to 3.8 h.", "r²SCAN relaxation in a fixed cell for the elastic constants, with its SCF unconverged, 8 runs (18 atoms, 392 k-points, spin-polarised): 8.6 to 86 min each on 16 vCPUs, summing to 4.4 h.", "Together these used 142 vCPU-hours."]}}